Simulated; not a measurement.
{"formula": "Nb4GaB", "space_group": "P4/mcc", "property": "relaxed structure and formation energy", "method": {"name": "r²SCAN", "program": "dft", "known_error": "On alloys and other crystals with few anions or none in our tests, it missed measured formation enthalpies by 0.05 eV per atom and volumes by 1.5% on average. Its competing phases and elements may have used any of our builds. Put on one zero, their energies agreed within 0.13 meV per atom in nine of ten, but about one magnetic run in fifty ended in another state."}, "notes": ["A learned potential took the relaxation's first steps, and DFT finished it. No distortion of lower symmetry was looked for, except any that an order of spins or orbitals brings, so the crystal may be unstable against one.", "The hull is built from a list of measured and predicted phases of these elements, in the same method. Most of those were relaxed by a learned potential and then loosely by DFT, which in a few left the potential's cell as it was.", "In our tests the cohesive energies of 22 transition metals missed by 0.4 eV per atom on average, and a compound carries its elements' errors in proportion.", "The states at the Fermi level are averaged over about 0.1 eV.", "Our list of phases has no other structure of this formula, so none was compared."], "values": {"formation_energy_eV_per_atom": -0.462, "energy_above_hull_meV_per_atom": 22, "cohesive_energy_eV_per_atom": 6.26, "band_gap_eV": 0.0, "states_at_fermi_level_per_eV_per_atom": 0.63, "unenhanced_sommerfeld_coefficient_mJ_per_K2_per_mol_of_atoms": 1.49, "density_g_per_cm3": 8.13, "volume_Å3_per_atom": 15.39, "magnetic_order": "none", "dimensions_of_bonding": 3, "is_polar": false, "nearest_neighbours_Å": {"Nb–B": 2.44, "Ga–Ga": 2.53}, "neighbours": {"Nb": "2 B at 2.44 Å (62° apart), 2 Ga at 2.75 Å and 11 Nb at 2.79 to 3.46 Å", "Ga": "2 Ga at 2.53 Å and 8 Nb at 2.75 Å", "B": "8 Nb at 2.44 Å [BNb₈ square antiprism]"}, "lowest_mixture_of_other_formulas": [{"formula": "Nb3B2", "space_group": "P4/mbm", "share_of_atoms": 0.417, "formation_energy_eV_per_atom": -0.713, "structure_is_from": "the Materials Project"}, {"formula": "Nb3Ga2", "space_group": "P4/mbm", "share_of_atoms": 0.417, "formation_energy_eV_per_atom": -0.449, "structure_is_from": "the Materials Project"}, {"formula": "Nb", "share_of_atoms": 0.167}], "energy_above_that_mixture_meV_per_atom": 22}, "structure": {"cell": {"a": 6.044, "c": 5.054}, "sites": [["Nb", "8m", 0.1835, 0.3606, 0], ["Ga", "2a", 0, 0, 0.25], ["B", "2c", 0.5, 0.5, 0.25]], "relaxed_in": "r²SCAN", "before_relaxation": {"source": "a calculated one from the Alexandria database", "space_group": "P4/mcc", "cell": {"a": 6.075, "c": 5.084}, "sites": [["Nb", "8m", 0.1843, 0.3608, 0], ["Ga", "2a", 0, 0, 0.25], ["B", "2c", 0.5, 0.5, 0.25]]}}, "notes_on_the_results": {"notes": ["The formation energy is relative to bcc Nb, α-Ga and α-rhombohedral B.", "The relaxed crystal is itself among the listed phases, one from Alexandria.", "No lower state came from starting with parallel spins."]}, "run_times": {"relaxation_and_ground_state": ["The learned potential PET-MAD, first guess at the structure, which DFT may not use (12 atoms): 14 s on 4 vCPUs (AMD EPYC).", "r²SCAN single point, 5 runs (12 atoms): from 8 s (160 k-points, light settings) to 18 s (448 k-points) on 4 vCPUs (AMD EPYC), summing to 68 s.", "r²SCAN relaxation (12 atoms, 200 k-points, 6 steps): 8 s on 16 vCPUs (AMD EPYC).", "r²SCAN single point with band energies (12 atoms, 250 k-points, bands at 138 k-points): 9 s on 16 vCPUs (AMD EPYC).", "Together these used 10 vCPU-minutes."]}}